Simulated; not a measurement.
{"formula": "Sn3(BF4)F5", "space_group": "P2_1/c", "property": "Mössbauer parameters", "of": {"nucleus": "119Sn"}, "method": {"name": "r²SCAN+rVV10", "program": "dft", "known_error": "In our tests its isomer shifts missed 27 measured ones by 0.12 mm/s on average, and its splittings were typically a quarter off, and too large for tin(II)."}, "notes": ["The parameters are for atoms at rest. Velocities are for the γ ray of 23.87 keV. The splitting has the sign of eQVzz, for the excited level's tabulated quadrupole moment Q of −132 mb (Stone, IAEA, INDC(NDS)-0833, 2021). A site's number counts its element's sites in the structure's order.", "The isomer shift is against CaSnO₃ or SnO₂, from the density at the nucleus by a straight line that is fitted to the measured shifts of 27 sites. How well it ranks similar crystals hasn't been tested.", "Spin–orbit coupling is left out, which can move the gradients at and beside Sn. In our tests it moved some heavy elements' by next to nothing, and Bi's in Bi₂Se₃ by over half.", "The remaining notes are on the crystal's structure and ground state.", "The gap of a halide in r²SCAN+rVV10 is typically 25 to 35% too narrow, by our tests."], "caution": "The crystal's structure or ground state is in some doubt; see the notes after the results.", "structure": {"cell": {"a": 9.929, "b": 7.467, "c": 10.668, "beta": 98.03}, "sites": [["Sn", "4e", 0.0555, 0.1576, 0.1805], ["Sn", "4e", 0.2132, 0.6371, 0.0604], ["Sn", "4e", 0.3228, 0.1094, 0.9415], ["B", "4e", 0.4154, 0.5936, 0.8038], ["F", "4e", 0.0489, 0.6115, 0.9066], ["F", "4e", 0.0699, 0.7317, 0.1732], ["F", "4e", 0.18, 0.1249, 0.773], ["F", "4e", 0.1708, 0.5895, 0.4753], ["F", "4e", 0.1872, 0.2742, 0.0176], ["F", "4e", 0.3888, 0.0556, 0.3769], ["F", "4e", 0.3606, 0.5604, 0.6766], ["F", "4e", 0.3479, 0.7434, 0.8458], ["F", "4e", 0.4467, 0.1272, 0.6868]], "relaxed_in": "r²SCAN+rVV10", "starting_structure": "a measured one from the Crystallography Open Database"}, "values": {"sites": {"Sn1": {"isomer_shift_mm_per_s": 3.91, "quadrupole_splitting_mm_per_s": 1.39, "Vzz_1e21_V_per_m2": -16.7, "asymmetry": 0.19, "Vzz_axis": "at 33° to its shortest bond (to F)"}, "Sn2": {"isomer_shift_mm_per_s": 3.93, "quadrupole_splitting_mm_per_s": 1.63, "Vzz_1e21_V_per_m2": -19.0, "asymmetry": 0.46, "Vzz_axis": "at 45° to its shortest bond (to F)"}, "Sn3": {"isomer_shift_mm_per_s": 3.64, "quadrupole_splitting_mm_per_s": 2.08, "Vzz_1e21_V_per_m2": -24.9, "asymmetry": 0.25, "Vzz_axis": "at 38° to its shortest bond (to F)"}}, "mean_isomer_shift_mm_per_s": 3.83}, "ground_state": {"method": "r²SCAN+rVV10", "program": "dft", "energy_above_hull_meV_per_atom": 0, "magnetic_order": "none"}, "notes_on_the_results": {"notes": ["By Löwdin's projections, Sn1's valence shell holds 1.82 s and 1.04 p electrons, of which the p orbital along the axis of Vzz holds 0.45 electrons, and the two across it 0.29 each on average; Sn2's valence shell holds 1.83 s and 1.00 p electrons, of which the p orbital along the axis of Vzz holds 0.45 electrons, and the two across it 0.28 each on average; Sn3's valence shell holds 1.79 s and 1.07 p electrons, of which the p orbital along the axis of Vzz holds 0.51 electrons, and the two across it 0.28 each on average. These counts move charge from anions to cations, so they compare only between sites with like neighbours, and to about 0.03 electron. In our tests such counts followed large changes of a gradient, but not always those of about 10%. In a few test crystals an s electron was worth about +3.6 mm/s of shift, and a p electron −0.4.", "The remaining notes are on the crystal's structure and ground state.", "The crystal's relaxation moved far from the starting structure.", "Its volume ends 7% smaller and its cell's a ends 8% shorter than in the measured structure from which it began. The calculation leaves out thermal and zero-point expansion."]}, "run_times": {"this_property": ["r²SCAN+rVV10 single point with electric field gradients (52 atoms, 54 k-points): 34 s on 16 vCPUs (AMD EPYC).", "r²SCAN+rVV10 single point (52 atoms, 54 k-points): 53 s on 16 vCPUs (AMD EPYC).", "Together these used 23 vCPU-minutes."]}}